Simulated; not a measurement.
{"step": "Rh(acac)2* → Rh(acac)* + acac*", "abbreviations": {"acac": "acetylacetonate, C5H7O2"}, "face": "RhAl(110)", "about": "Part of a network of reactions for the thermal atomic layer deposition of RhAl on itself. The slab was cut from the crystal at rev-vdW-DF2's lattice (a = 2.990 Å), and is 6.4 Å thick, with its lowest 50% of atoms held and Al and Rh outermost. In rev-vdW-DF2 it had the lowest surface energy of 8 endings of 5 low-index faces that aren't polar, each in its smallest cell, at chemical potentials midway between those of the film's equilibria with its two neighbouring solids. In rev-vdW-DF2's tests of this slab with Cl, CO and an adatom, a finer k-mesh than the energies' moved an energy of adsorption by up to 0.04 eV (2.3%), a wider cell (where the site was the same) by 0.009 eV (0.5%), and more held layers by 0.06 eV (3.7%), where the percentages are of those energies' mean size.", "method": "Plane-wave PAW DFT in our DFT code. rev-vdW-DF2 made the structures and vibrations, from starts that learned potentials proposed, and r²SCAN+rVV10, optB88-vdW and RPBE are single points on those structures. optB88-vdW is close kin to rev-vdW-DF2, so their agreement shows little, and RPBE has no dispersion, so it binds large fragments too weakly. A star marks what is adsorbed. Each fragment is alone in its cell on a clean face, where a film that grows is crowded and rough. Energies are electronic, with no zero-point energy unless they say so. The slab is Al56Rh56, with its lowest 56 atoms held, in a cell of 1.77 nm² by 27.5 Å, with a dipole correction. Its k-mesh is 2×2 shifted for structures and 2×2 shifted for energies, which are extrapolated from a Gaussian smearing of 0.2 eV. Each energy had a search for lower electronic states. rev-vdW-DF2's also tested for a magnet, and the other methods have spin only where it found one. Wavenumbers are with the slab held still, so by the reduced mass the stretch of a bond to one of its atoms is too low, by up to about half where that atom is much the lighter. Reactants and products are each at their lowest found, and apart, from runs that aren't among those timed here. Atoms count as bonded within 1.22 times the sum of their covalent radii plus 0.1 Å, and hollows of different stacking aren't told apart.", "search": "The learned potential PET-MAD began 32 scans, and refined the lowest, which it also tried at 24 other places. Another learned potential climbed from 32 copies of the lowest tops. A second search began from a low pose of Rh(acac)2* that DFT had relaxed. DFT tried 7 of the lowest paths, and a lower one may exist. Moves between sites and conformers are taken to be faster than the step. One calculator jumped between all these structures, which is the likely cause of any warning on its trajectory's energy.", "known_errors": ["Against 15 barriers of small molecules on Ru, Rh, Ir and NiAl, derived from measurements (three are those of functionals that match molecular beams, one of them RPBE), the mean absolute error was 0.41 eV (46% of the mean size) in rev-vdW-DF2, 0.50 (55%) in r²SCAN+rVV10, 0.35 (39%) in optB88-vdW and 0.16 (18%) in RPBE. On average rev-vdW-DF2 put the 7 from the gas 0.56 eV (77%) too low, the 5 splittings on the surface 0.29 eV (31%) too low and the 3 recombinations 0.28 eV (22%) too high. In rev-vdW-DF2, 29 differences between them of over 0.2 eV (0.87 on average) were 58% off, and 86% had the right sign. So rev-vdW-DF2 missed our pass mark (0.2 eV and 25%, with differences under 50% off and 85% right in sign). RPBE met it. Trends between faces are barely tested. No measured case had a halogen, a precursor or a large ligand, or was on Mo or a silicide.", "In all 26 whole reactions that were checked against tabulated enthalpies (of metal halides, carbonyls and RuO₄), all four methods put the way from the gaseous precursor to the film too far uphill, by a mean 1.6 to 1.9 eV a molecule (47% to 57% of the mean size). Their spread doesn't show this error, and how it's shared among the steps is unknown.", "A random 162 steps were searched again on PET-MAD alone, about three times as hard and from another seed. In rev-vdW-DF2 its top was over 0.1 eV lower (about 14% of a typical barrier) in 24, and that much higher in 11. Only 10 of the lower ones were converged saddles that lead to the products, and those were at most 0.5 eV lower.", "As a test of the program alone, VASP made r²SCAN+rVV10 single points on the same structures for 1099 steps of smaller fragments without spin. Its barriers differed from our DFT code's by a mean 0.004 eV (0.6% of their mean size), and by at most 0.03."], "outcome": "The top is a saddle that was converged on DFT's forces, with a negative curvature along its mode. DFT relaxations from its two sides gave the structures before and after it. Those could stop at 0.05 eV/Å, so either may be a shelf and no true minimum.", "top_above_the_reactants_eV": {"rev-vdW-DF2": 0.87, "r²SCAN+rVV10": 0.89, "optB88-vdW": 0.76, "RPBE": 0.44, "range": "0.45 eV, 61% of their mean size (0.13 eV without RPBE)"}, "reaction_energy_eV": {"rev-vdW-DF2": -0.06, "r²SCAN+rVV10": -0.1, "optB88-vdW": 0.05, "RPBE": 0.07, "range": "0.17 eV, of values near zero (0.15 eV without RPBE)", "signs": "differ"}, "rates": {"about": "By transition-state theory, at kT/h over the highest in free energy of the top and the two sides, with no tunnelling, diffusion or count of equivalent paths. Where two fragments meet, a constant is per site, and is to be multiplied by both coverages. The adsorbate's atoms vibrate harmonically on a rigid slab, with imaginary modes and those under 50 cm⁻¹ raised to that, which understates the entropy of what is loosely bound.", "°C": [200, 300, 400], "forward": {"rev-vdW-DF2_zero_point_change_to_the_top_eV": -0.03, "rev-vdW-DF2_prefactor_over_the_top_at_300_°C_per_s": "1.5e+14", "log10_rate_constant_per_s": {"rev-vdW-DF2": [5.2, 6.8, 7.9], "r²SCAN+rVV10": [4.9, 6.5, 7.7], "optB88-vdW": [6.3, 7.7, 8.7], "RPBE": [9.7, 10.5, 11.1], "range": [4.8, 4.0, 3.4], "range_without_RPBE": [1.4, 1.2, 1.0]}}, "backward": {"rev-vdW-DF2_zero_point_change_to_the_top_eV": 0.01, "rev-vdW-DF2_prefactor_over_the_top_at_300_°C_per_s": "9.1e+13", "log10_rate_constant_per_s": {"rev-vdW-DF2": [3.9, 5.7, 7.0], "r²SCAN+rVV10": [3.2, 5.1, 6.5], "optB88-vdW": [6.2, 7.6, 8.6], "RPBE": [9.9, 10.6, 11.2], "range": [6.7, 5.5, 4.7], "range_without_RPBE": [3.0, 2.5, 2.1]}}}, "in_rev-vdW-DF2": {"apart": {"Rh(acac)2*": "Rh to 2 Al and 2 Rh; O to 1 Al and 1 Rh (×2); O to 1 Al (×2)", "Rh(acac)*": "Rh to 2 Al and 2 Rh; O to 1 Al; O to 1 Al and 1 Rh", "acac*": "O to 1 Al; C to 1 Rh (×2); O to 1 Al and 1 Rh"}, "along_the_path": {"before": {"eV_against_the_top_on_the_structures_mesh": -0.85, "parting_Rh1–C22_Å": 2.32, "bonded": "Rh to 2 Al and 2 Rh; O to 1 Al and 1 Rh (×2); O to 1 Al (×2)"}, "top": {"eV_against_the_top_on_the_structures_mesh": 0.0, "parting_Rh1–C22_Å": 3.49, "bonded": "Rh to 2 Al and 1 Rh; O to 1 Al (×4)"}, "after": {"eV_against_the_top_on_the_structures_mesh": -0.56, "parting_Rh1–C22_Å": 5.11, "bonded": "Rh to 2 Al and 2 Rh; O to 1 Al and 1 Rh; O to 1 Al (×3)"}}, "at_the_top": {"bonds_to_the_slab_Å": {"Rh1–Al(s)": [2.44, 3.0], "Rh1–Rh(s)": [2.53], "O7–Al(s)": [1.84], "O15–Al(s)": [1.85], "O21–Al(s)": [1.87], "O29–Al(s)": [1.84]}, "own_bonds_Å": {"Rh1–C6": 2.09, "C2–C6": 1.51, "C6–O7": 1.37, "Rh1–C8": 2.21, "C6–C8": 1.45, "C8–C10": 1.41, "C10–C11": 1.5, "C10–O15": 1.3, "C16–C20": 1.49, "C20–O21": 1.3, "C20–C22": 1.4, "C22–C24": 1.41, "C24–C25": 1.5, "C24–O29": 1.29}, "bader_charge_e": -2.74, "bader_charges_e": {"Rh1": -0.41, "C2": 0.02, "C6": 0.53, "O7": -1.27, "C8": -0.1, "C10": 0.71, "C11": 0.01, "O15": -1.32, "C16": 0.01, "C20": 0.69, "O21": -1.31, "C22": -0.03, "C24": 0.74, "C25": 0.01, "O29": -1.33}, "work_function_eV": {"clean": 5.02, "with_it": 3.94}, "d_band_centre_of_the_bonded_atoms_when_clean_eV": -1.62, "largest_move_of_a_slab_atom_Å": 0.27, "wavenumbers_cm-1": "55i 37 51 57 72 75 82 99 103 113 132 137 140 144 169 175 184 193 195 211 221 283 305 333 355 357 369 412 458 481 485 500 531 572 603 620 620 780 787 823 895 931 933 973 985 991 994 1006 1007 1009 1016 1095 1177 1194 1246 1258 1329 1338 1340 1341 1349 1351 1401 1405 1409 1410 1412 1419 1423 1426 1461 1475 1515 2896 2913 2913 2915 2966 2967 2979 2981 3013 3031 3039 3040 3041 3102", "structure_Å": "Rh1 0.00 0.00 1.89; C2 2.38 -0.37 3.65; H3 3.21 0.08 4.23; H4 2.80 -1.16 3.02; H5 1.65 -0.81 4.35; C6 1.75 0.70 2.78; O7 2.63 1.19 1.85; C8 0.69 1.50 3.37; H9 0.29 1.11 4.31; C10 0.09 2.70 2.93; C11 -1.13 3.22 3.64; H12 -0.88 4.18 4.13; H13 -1.91 3.45 2.89; H14 -1.53 2.51 4.38; O15 0.56 3.48 2.00; C16 -4.44 1.04 3.59; H17 -4.17 1.99 3.08; H18 -4.17 1.09 4.65; H19 -5.54 0.94 3.49; C20 -3.78 -0.10 2.89; O21 -4.01 -0.20 1.62; C22 -2.91 -0.98 3.56; H23 -2.66 -0.74 4.59; C24 -2.35 -2.15 3.02; C25 -1.31 -2.93 3.77; H26 -0.39 -2.98 3.16; H27 -1.65 -3.97 3.90; H28 -1.08 -2.49 4.75; O29 -2.72 -2.63 1.88; Al(s) 0.08 -1.45 -0.08; Al(s) 2.46 0.34 0.22; Rh(s) 0.00 1.32 -0.27; Al(s) 0.05 3.88 0.27; Al(s) -4.87 0.45 0.09; Al(s) -2.35 -3.16 0.16"}}, "notes": ["Whatever has over nine atoms other than H is in a wider cell than the rest. Each energy is taken against its own cell's clean slab."], "run_times": ["a search for a fragment's poses with the learned potential PET-MAD (141 atoms): 1,115 s on 16 vCPUs (AMD EPYC).", "a search for a step's saddles with the learned potential PET-MAD, 2 runs (141 atoms): 2,425 to 3,564 s each on 16 vCPUs (Intel Xeon, Intel Xeon Platinum 8259CL).", "rev-vdW-DF2 search for a saddle and its ends in our DFT code, with the learned potential PET-MAD choosing the steps, 3 runs (141 atoms): 1,250 to 6,306 s each on 16 vCPUs (AMD EPYC, Intel Xeon, Intel Xeon Platinum 8259CL).", "rev-vdW-DF2 relaxation of a slab in our DFT code (112 atoms): 67 s on 16 vCPUs (AMD EPYC).", "rev-vdW-DF2 single point on a slab in our DFT code, with a search for lower electronic states, 3 runs (112 to 141 atoms): 45 to 826 s each on 16 vCPUs (AMD EPYC, AMD EPYC 9755).", "r²SCAN+rVV10 single point on a slab in our DFT code, with a search for lower electronic states, 2 runs (112 to 141 atoms): 139 to 431 s each on 16 vCPUs (AMD EPYC, AMD EPYC 9755).", "optB88-vdW single point on a slab in our DFT code, with a search for lower electronic states, 2 runs (112 to 141 atoms): 38 to 136 s each on 16 vCPUs (AMD EPYC, AMD EPYC 9755).", "RPBE single point on a slab in our DFT code, with a search for lower electronic states, 2 runs (112 to 141 atoms): 48 to 129 s each on 16 vCPUs (AMD EPYC, AMD EPYC 9755).", "searches for saddles and their ends with a learned potential, and not DFT (141 atoms): 37 s on one shared H100.", "rev-vdW-DF2 force constants of an adsorbate by finite differences in our DFT code, 5 runs (141 atoms): 1,524 to 3,399 s each on 16 vCPUs (AMD EPYC 9755, Intel Xeon 6975P-C, Intel Xeon Platinum 8259CL)."]}